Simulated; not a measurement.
{"formula": "Bi2CuAlS5", "space_group": "Cmc2_1", "property": "electric field gradients and quadrupole couplings", "method": {"name": "r²SCAN", "program": "dft", "known_error": "In our tests on 74 crystals, 83 quadrupole couplings of various elements lay typically 10% from the measured ones, and within 25% four times in five, though small ones can be far off."}, "notes": ["The gradients are for atoms at rest. Vzz is the tensor's principal value of largest size. A coupling is the size of eQVzz/h, for the isotope's tabulated quadrupole moment Q (Stone, IAEA, INDC(NDS)-0833, 2021, and for Bi arXiv:2503.19488). A site's number counts its element's sites in the structure's order. The gradients are calculated with harder PAW data than usual, which can change the gradients at elements other than Bi by about a tenth.", "Spin–orbit coupling is left out, which can move the gradients at and beside Bi. In our tests it moved some heavy elements' by next to nothing, and Bi's in Bi₂Se₃ by over half.", "The remaining notes are on the crystal's structure and ground state.", "The ground state's two gaps alone don't show whether spin–orbit coupling has inverted the bands.", "r²SCAN puts Cu's and Ag's filled d levels too high, so such a compound's gap is typically 0.6 to 1.1 eV too narrow, and can close.", "With spin–orbit coupling a gap in r²SCAN is usually too narrow, unless the bands are inverted, so it needn't be nearer the real one than the gap without."], "caution": "Some of these results are doubtful; see the notes after them.", "values": {"sites": {"Bi1": {"Vzz_1e21_V_per_m2": -30.2, "asymmetry": 0.31, "Vzz_axis": "at 28° to its shortest bond (to S)", "isotope": "209Bi", "quadrupole_coupling_size_MHz": 309, "highest_NQR_line_MHz": 51.1}, "Bi2": {"Vzz_1e21_V_per_m2": -31.8, "asymmetry": 0.11, "Vzz_axis": "at 21° to its shortest bond (to S)", "isotope": "209Bi", "quadrupole_coupling_size_MHz": 325, "highest_NQR_line_MHz": 54.1}, "Cu": {"Vzz_1e21_V_per_m2": 8.93, "asymmetry": 0.15, "isotope": "63Cu", "quadrupole_coupling_size_MHz": 47.5, "highest_NQR_line_MHz": 23.8}, "Al": {"Vzz_1e21_V_per_m2": -1.05, "asymmetry": 0.9, "isotope": "27Al", "quadrupole_coupling_size_MHz": 3.72, "highest_NQR_line_MHz": 1.0}, "S1": {"Vzz_1e21_V_per_m2": 8.69, "asymmetry": 0.45, "isotope": "33S", "quadrupole_coupling_size_MHz": 14.6, "highest_NQR_line_MHz": 7.53}, "S2": {"Vzz_1e21_V_per_m2": -9.31, "asymmetry": 0.37, "isotope": "33S", "quadrupole_coupling_size_MHz": 15.6, "highest_NQR_line_MHz": 7.99}, "S3": {"Vzz_1e21_V_per_m2": 7.21, "asymmetry": 0.29, "isotope": "33S", "quadrupole_coupling_size_MHz": 12.1, "highest_NQR_line_MHz": 6.14}, "S4": {"Vzz_1e21_V_per_m2": -6.09, "asymmetry": 0.35, "isotope": "33S", "quadrupole_coupling_size_MHz": 10.2, "highest_NQR_line_MHz": 5.21}, "S5": {"Vzz_1e21_V_per_m2": -7.98, "asymmetry": 0.02, "isotope": "33S", "quadrupole_coupling_size_MHz": 13.4, "highest_NQR_line_MHz": 6.69}}}, "structure": {"cell": {"a": 3.793, "b": 17.783, "c": 11.771}, "sites": [["Bi", "4a", 0, 0.0989, 0], ["Bi", "4a", 0, 0.1507, 0.4251], ["Cu", "4a", 0, 0.4573, 0.1949], ["Al", "4a", 0, 0.2073, 0.7383], ["S", "4a", 0, 0.0747, 0.7778], ["S", "4a", 0, 0.2906, 0.1085], ["S", "4a", 0, 0.2928, 0.3853], ["S", "4a", 0, 0.344, 0.7633], ["S", "4a", 0, 0.4955, 0.0178]], "relaxed_in": "r²SCAN", "starting_structure": "a calculated one from the Alexandria database"}, "ground_state": {"method": "r²SCAN", "program": "dft", "energy_above_hull_meV_per_atom": 100, "magnetic_order": "none"}, "notes_on_the_results": {"notes": ["By Löwdin's projections, Bi1's p orbital along the axis of Vzz holds 0.82 electrons, and the two across it 0.70 each on average; Bi2's p orbital along the axis of Vzz holds 0.79 electrons, and the two across it 0.70 each on average. These counts move charge from anions to cations, so they compare only between sites with like neighbours, and to about 0.03 electron. In our tests an imbalance of under 0.2 electron followed the gradient poorly.", "Where the asymmetry is near 1, Vzz's sign and axis say little."]}, "run_times": {"this_property": ["r²SCAN single point with electric field gradients (18 atoms, 120 k-points, 800 eV cutoff): 2.1 min on 4 vCPUs (AMD EPYC).", "r²SCAN single point (18 atoms, 120 k-points): 65 s on 4 vCPUs (AMD EPYC).", "Together these used 13 vCPU-minutes."]}}